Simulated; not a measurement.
{"material": "amorphous Sc₀.₉Al₀.₁O₁.₂₉N₀.₁₄ on 4H-SiC", "family": "amorphous insulators on GaN and silicon carbide", "design": {"channel": "4H-SiC", "host": "Sc", "guest": "Al", "share": 0.1, "nitrogen": 0.1}, "what": "one cell of amorphous Sc₀.₉Al₀.₁O₁.₂₉N₀.₁₄", "formula": "Al4Sc40N6O57", "method": "Quenched from the melt with the learned potential PET-MAD, which also gave the vibrations, and relaxed with its cell in r²SCAN (our DFT code). The gap with vibrations is from one snapshot, so its difference from the gap at rest is noisy. A gap is at Γ. It passes over one filled level for every 20 anions, and up to as many empty ones that are spread over fewer than ten atoms. The optical permittivity is from r²SCAN in VASP.", "check_against_measurements": {"summary": "Barriers for holes were compared with 18 photoemission values from three groups, mostly of simple oxides on GaN. A change of insulator within one group's values was 0.63 eV off, against 1.03 eV for predicting no change, but among the metal oxides alone it was hardly better than predicting no change. Barriers for electrons failed the same check (1.6 eV off, no better than no change), and oxynitrides, the interface's own dipole and the other properties are unchecked.", "properties": {"barrier for holes": {"bar": "missed, with an error in a change of 0.63 eV, where 0.5 was allowed and predicting no change gives 1.03", "least_change_taken_as_resolved": "0.65 eV"}}, "failed": {"barrier for electrons": "an error in a change of 1.63 eV, against a bar of 0.50 and 1.60 for predicting no change"}}, "known_limit": "Against 12 measured cases on GaN and SiC, ten of this method's conduction edges were within about 0.8 eV, as often high as low. MgO's was about 3 eV too low, and that of an oxide of Al and Ti 1.5 eV too high. So a change in the barrier for electrons between insulators was no better than predicting none.", "caveats": ["By our own rule, a cell is partly crystallised if its cations' strongest Bragg peak is over half a perfect crystal's. Glassy ones have 0.15 to 0.4 of it, and some lie between.", "The hybrid's gaps of these glasses can miss those of real films by about 2 eV either way. Silica's is 9.9 eV against a measured 8.9 (Afanas'ev and Stesmans, 2000), and MgO's barriers on GaN are 2.3 eV for holes and 0.1 for electrons, against a measured 1.2 and 2.8 (Supardan and colleagues, 2019)."], "quench_ps": 13.8, "partly_crystallised": false, "gap_ev": {"r2scan": 3.395, "hse06": 4.41, "dielectric_dependent_pbe0": 5.048, "dielectric_dependent_pbe0_with_vibrations": 4.645}, "cations": {"Al": {"anions_around": 4.25, "median_bond_angstrom": 1.8}, "Sc": {"anions_around": 5.6, "median_bond_angstrom": 2.108}}, "largest_force_left_ev_angstrom": 0.053, "structure_from_learned_potential": {"lattice_angstrom": [[11.172, 0.0, 0.0], [0.0, 11.172, 0.0], [0.0, 0.0, 11.172]], "sites_fractional": [["O", 0.3389, 0.7842, 0.3887], ["Sc", 0.3246, 0.2559, 0.9229], ["Sc", 0.9796, 0.1496, 0.7523], ["O", 0.77, 0.8191, 0.8314], ["Sc", 0.8515, 0.0819, 0.019], ["Sc", 0.7762, 0.2022, 0.5675], ["Sc", 0.9409, 0.3595, 0.0441], ["Sc", 0.5146, 0.7636, 0.0417], ["Sc", 0.0424, 0.5848, 0.1524], ["Sc", 0.1234, 0.1839, 0.1421], ["O", 0.3864, 0.1562, 0.061], ["O", 0.6767, 0.1111, 0.9639], ["O", 0.1277, 0.8206, 0.55], ["O", 0.8588, 0.9281, 0.141], ["O", 0.0044, 0.7216, 0.8074], ["O", 0.6272, 0.7777, 0.6384], ["O", 0.6762, 0.2886, 0.6929], ["Sc", 0.1517, 0.3875, 0.3277], ["O", 0.2503, 0.2348, 0.2645], ["O", 0.7479, 0.3579, 0.4602], ["O", 0.3833, 0.4099, 0.0704], ["O", 0.1821, 0.0773, 0.4998], ["O", 0.8789, 0.0427, 0.6256], ["Sc", 0.238, 0.8002, 0.0765], ["O", 0.2338, 0.8561, 0.8973], ["O", 0.9426, 0.1906, 0.127], ["O", 0.6744, 0.1327, 0.4321], ["O", 0.8259, 0.5778, 0.5048], ["O", 0.1567, 0.1881, 0.9684], ["N", 0.3768, 0.1256, 0.805], ["O", 0.1279, 0.9884, 0.1186], ["O", 0.7843, 0.7126, 0.0601], ["Sc", 0.4531, 0.4957, 0.9204], ["Sc", 0.9893, 0.9296, 0.5087], ["Sc", 0.4706, 0.9708, 0.7589], ["Sc", 0.5388, 0.0591, 0.0703], ["O", 0.3286, 0.6028, 0.5277], ["N", 0.3518, 0.6615, 0.0007], ["O", 0.0029, 0.3448, 0.4174], ["Sc", 0.5442, 0.0342, 0.4909], ["O", 0.517, 0.3284, 0.873], ["Sc", 0.6758, 0.4712, 0.5886], ["Sc", 0.2127, 0.6492, 0.3886], ["O", 0.9191, 0.2728, 0.6422], ["O", 0.4949, 0.6813, 0.2187], ["O", 0.0354, 0.7682, 0.0948], ["O", 0.2842, 0.434, 0.839], ["Sc", 0.9065, 0.7957, 0.9476], ["Al", 0.0104, 0.9018, 0.1853], ["O", 0.6122, 0.8944, 0.1502], ["Sc", 0.3242, 0.5159, 0.6829], ["Sc", 0.6339, 0.6931, 0.8036], ["Sc", 0.0708, 0.354, 0.5917], ["O", 0.4661, 0.2966, 0.3692], ["O", 0.7467, 0.5635, 0.7275], ["Sc", 0.424, 0.4566, 0.4494], ["Sc", 0.1184, 0.5504, 0.8388], ["O", 0.3867, 0.8889, 0.1199], ["Sc", 0.3597, 0.5682, 0.1597], ["O", 0.8854, 0.4913, 0.1851], ["O", 0.0193, 0.5179, 0.9821], ["Sc", 0.9103, 0.6226, 0.6646], ["Sc", 0.8868, 0.4685, 0.3713], ["O", 0.5939, 0.601, 0.9705], ["N", 0.6288, 0.458, 0.2338], ["O", 0.4723, 0.4112, 0.6199], ["Sc", 0.2675, 0.9226, 0.4765], ["Sc", 0.7559, 0.9136, 0.685], ["O", 0.2438, 0.3482, 0.4983], ["O", 0.1192, 0.0027, 0.7426], ["Al", 0.7491, 0.8167, 0.1732], ["O", 0.5746, 0.8594, 0.432], ["N", 0.4994, 0.8321, 0.8713], ["O", 0.5799, 0.1831, 0.1871], ["Sc", 0.4662, 0.7347, 0.5411], ["Sc", 0.1443, 0.012, 0.9301], ["Sc", 0.4205, 0.2778, 0.1845], ["Al", 0.6044, 0.6015, 0.3045], ["Sc", 0.3158, 0.1884, 0.4263], ["Sc", 0.2462, 0.1168, 0.6738], ["O", 0.3979, 0.019, 0.3717], ["O", 0.8843, 0.2163, 0.8921], ["O", 0.014, 0.905, 0.34], ["Sc", 0.7256, 0.5316, 0.0916], ["Sc", 0.4976, 0.2507, 0.7026], ["O", 0.459, 0.614, 0.7648], ["O", 0.616, 0.0342, 0.6667], ["Sc", 0.6426, 0.2873, 0.3223], ["O", 0.963, 0.9758, 0.9208], ["N", 0.5737, 0.5931, 0.467], ["O", 0.372, 0.8942, 0.6217], ["O", 0.2435, 0.6724, 0.76], ["Al", 0.3615, 0.7342, 0.8523], ["Sc", 0.7035, 0.276, 0.8816], ["O", 0.0955, 0.3767, 0.1565], ["O", 0.8626, 0.8106, 0.5691], ["O", 0.4158, 0.1498, 0.5723], ["Sc", 0.1396, 0.816, 0.7333], ["O", 0.0591, 0.5605, 0.3421], ["O", 0.7681, 0.394, 0.993], ["Sc", 0.7219, 0.7318, 0.4786], ["Sc", 0.4632, 0.8667, 0.2823], ["O", 0.7288, 0.7133, 0.2951], ["O", 0.1354, 0.2407, 0.7191], ["O", 0.3043, 0.4978, 0.3187], ["O", 0.2127, 0.6701, 0.2023], ["N", 0.0567, 0.5143, 0.675]]}, "structure_after_r2scan": {"lattice_angstrom": [[10.949, -0.078, 0.116], [-0.078, 10.978, -0.023], [0.116, -0.023, 11.477]], "sites_fractional": [["O", 0.3443, 0.7796, 0.3911], ["Sc", 0.3256, 0.257, 0.9217], ["Sc", 0.9793, 0.1554, 0.75], ["O", 0.7758, 0.8152, 0.8244], ["Sc", 0.8469, 0.0801, 0.0238], ["Sc", 0.7776, 0.2029, 0.5657], ["Sc", 0.941, 0.3589, 0.0433], ["Sc", 0.528, 0.7645, 0.0405], ["Sc", 0.0448, 0.5822, 0.1528], ["Sc", 0.1298, 0.1848, 0.1354], ["O", 0.3791, 0.1618, 0.0625], ["O", 0.6712, 0.1097, 0.9652], ["O", 0.1259, 0.8153, 0.5528], ["O", 0.8617, 0.9372, 0.1582], ["O", 0.0071, 0.7196, 0.8054], ["O", 0.6257, 0.7772, 0.6367], ["O", 0.6772, 0.2897, 0.6907], ["Sc", 0.1494, 0.3848, 0.3245], ["O", 0.2473, 0.2315, 0.2653], ["O", 0.7434, 0.3581, 0.4576], ["O", 0.3828, 0.4119, 0.0694], ["O", 0.1714, 0.0685, 0.5044], ["O", 0.882, 0.0468, 0.6233], ["Sc", 0.2407, 0.8055, 0.0789], ["O", 0.2368, 0.857, 0.899], ["O", 0.9447, 0.1917, 0.1244], ["O", 0.6759, 0.1292, 0.4326], ["O", 0.8289, 0.5786, 0.5049], ["O", 0.1519, 0.1911, 0.9632], ["N", 0.3736, 0.1227, 0.8041], ["O", 0.1325, 0.9897, 0.1147], ["O", 0.7739, 0.7201, 0.0615], ["Sc", 0.4503, 0.4972, 0.9215], ["Sc", 0.9982, 0.9375, 0.5045], ["Sc", 0.4714, 0.9678, 0.7601], ["Sc", 0.5286, 0.0564, 0.0719], ["O", 0.3233, 0.6003, 0.5318], ["N", 0.3544, 0.6636, 0.0048], ["O", 0.9982, 0.3406, 0.4159], ["Sc", 0.5415, 0.0327, 0.4952], ["O", 0.5147, 0.3277, 0.8686], ["Sc", 0.6741, 0.4707, 0.5867], ["Sc", 0.2112, 0.648, 0.3897], ["O", 0.9167, 0.2797, 0.6446], ["O", 0.4999, 0.6841, 0.2163], ["O", 0.0333, 0.7676, 0.0959], ["O", 0.2801, 0.4352, 0.8409], ["Sc", 0.9072, 0.7882, 0.9456], ["Al", 0.0146, 0.9026, 0.1885], ["O", 0.6157, 0.8992, 0.1542], ["Sc", 0.3254, 0.5168, 0.6872], ["Sc", 0.6354, 0.6897, 0.8008], ["Sc", 0.0713, 0.3562, 0.5859], ["O", 0.4633, 0.2913, 0.3698], ["O", 0.7487, 0.5624, 0.7226], ["Sc", 0.4182, 0.4526, 0.4511], ["Sc", 0.1137, 0.5509, 0.8362], ["O", 0.3928, 0.896, 0.1228], ["Sc", 0.3609, 0.5704, 0.161], ["O", 0.8815, 0.4899, 0.1852], ["O", 0.0171, 0.5219, 0.9829], ["Sc", 0.9135, 0.628, 0.6588], ["Sc", 0.8847, 0.4697, 0.3702], ["O", 0.5981, 0.5985, 0.9667], ["N", 0.6167, 0.4534, 0.2322], ["O", 0.4714, 0.4114, 0.6184], ["Sc", 0.2677, 0.9172, 0.4776], ["Sc", 0.7581, 0.9125, 0.6827], ["O", 0.2417, 0.3474, 0.4887], ["O", 0.1138, 0.002, 0.7477], ["Al", 0.7521, 0.8206, 0.1795], ["O", 0.5773, 0.8587, 0.4323], ["N", 0.5039, 0.8336, 0.8747], ["O", 0.5755, 0.1775, 0.1896], ["Sc", 0.466, 0.7334, 0.5388], ["Sc", 0.1409, 0.0117, 0.9284], ["Sc", 0.4222, 0.2836, 0.1855], ["Al", 0.6025, 0.6, 0.3047], ["Sc", 0.3109, 0.1843, 0.4238], ["Sc", 0.247, 0.1128, 0.6726], ["O", 0.3965, 0.0172, 0.3758], ["O", 0.8844, 0.2132, 0.8927], ["O", 0.0324, 0.9023, 0.3396], ["Sc", 0.721, 0.5285, 0.0939], ["Sc", 0.4977, 0.2504, 0.7011], ["O", 0.4618, 0.6109, 0.7697], ["O", 0.6156, 0.0376, 0.6645], ["Sc", 0.6411, 0.2799, 0.3228], ["O", 0.9584, 0.9677, 0.932], ["N", 0.5731, 0.5919, 0.4638], ["O", 0.3685, 0.8969, 0.6227], ["O", 0.2478, 0.6736, 0.7659], ["Al", 0.3614, 0.7367, 0.8604], ["Sc", 0.7025, 0.2737, 0.8807], ["O", 0.1007, 0.3832, 0.1542], ["O", 0.8649, 0.8143, 0.5659], ["O", 0.4104, 0.1533, 0.5709], ["Sc", 0.1451, 0.8164, 0.7305], ["O", 0.056, 0.5592, 0.3399], ["O", 0.7646, 0.3886, 0.997], ["Sc", 0.7249, 0.7336, 0.4756], ["Sc", 0.4683, 0.8678, 0.282], ["O", 0.7334, 0.7123, 0.2961], ["O", 0.1387, 0.2444, 0.7099], ["O", 0.3058, 0.4999, 0.3188], ["O", 0.2145, 0.6765, 0.2061], ["N", 0.0624, 0.518, 0.6709]]}, "run_times": ["r²SCAN and HSE06 on the channel's crystal in our DFT code (8 atoms): 8 s on 16 vCPUs (Intel Xeon).", "melt, quench and vibrations of the glass with PET-MAD, 6 runs (107 atoms): 1,516 to 3,002 s each on 4 vCPUs (AMD EPYC, Intel Xeon).", "r²SCAN relaxation of the glass in our DFT code, 6 runs (107 atoms): 101 to 577 s each on 16 vCPUs (AMD EPYC, Intel Xeon).", "levels of the glass in our DFT code, once with HSE06 and twice with dielectric-dependent PBE0, 6 runs (107 atoms): 241 to 368 s each on 16 vCPUs (AMD EPYC).", "melt and quench of the insulator on the channel with PET-MAD, 10 runs (279 atoms): 813 to 1,765 s each on 16 vCPUs (AMD EPYC, Intel Xeon).", "r²SCAN relaxation of the stack in our DFT code, 10 runs (375 atoms): 163 to 303 s each on 16 vCPUs (AMD EPYC, Intel Xeon)."]}